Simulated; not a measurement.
{"formula": "CsGeVI6", "space_group": "C2", "property": "orbital make-up of the electronic states", "method": {"name": "r²SCAN+U+rVV10 (U = 1 eV on V), with Löwdin's projections of the states", "program": "our DFT code", "known_error": "In our tests on eleven compounds of Cr to Ni, VASP's U, which acts on other orbitals than our DFT code's, gave the d states 1 to 9 points more of the valence edge, in one made the lowest empty state another band's, and moved the d states' centre up by up to 0.4 eV and the anion's p down by up to 0.6 in the five where those were compared, while another choice of orbitals often changes a share by 10 to 60% of itself."}, "notes": ["Our DFT code projects the states on free atoms' orbitals, made orthogonal by Löwdin's method, and our own script averages over energy, so counts and shares are approximate.", "A shell's centre is the mean energy of the middle 80% of its filled states, over all its element's atoms, and its marks are the means around their 10% and 90% points. Its count includes its share of the bonds, so a formally empty shell has one too.", "Energies are from the valence-band top, and states are counted down to −17 eV. A shell may have gaps between its marks, so its centre is a mean and needn't be a level. Weight in a distant band can pull a mark far out, and the centre too.", "The U lowers the filled states of the shell that it acts on and raises the empty ones, so these figures depend on its size.", "The shares of the highest filled and the lowest empty state are means over any states that are degenerate with them. Those within 0.3 eV can differ, since a flatter band nearby can outweigh that state.", "The rest of the states lies in shells that aren't named, such as most elements' outer s, or in no orbital, as between the atoms. Most metals' empty p shells aren't projected on, so their neighbours' counts and shares take in part of that weight.", "The empty d shell of Cs isn't projected on, so the other atoms' shares take in part of that weight.", "These states are calculated without spin–orbit coupling, which would split Cs 5p and I 5p.", "The remaining notes are on the crystal's structure and ground state.", "The crystal's structure is within 0.1 Å of space group P312.", "In our tests on five chlorides and bromides, the gap in r²SCAN with a U was up to 1.5 eV too narrow.", "With spin–orbit coupling a gap in r²SCAN+U+rVV10 is usually too narrow, so it needn't be nearer the real one than the gap without.", "r²SCAN+U+rVV10 can choose the wrong magnetic order, or give one to a crystal that really has none.", "With a U, an order of the d orbitals can distort a crystal far more than it really does."], "caution": "The crystal's structure or ground state is in some doubt; see the notes after the results.", "structure": {"cell": {"a": 7.359, "b": 12.787, "c": 8.614, "beta": 90.03}, "sites": [["Cs", "2a", 0, 0, 0], ["Ge", "2b", 0, 0.3344, 0.5], ["V", "2b", 0, 0.6675, 0.5], ["I", "4c", 0.1389, 0.509, 0.6891], ["I", "4c", 0.1654, 0.8163, 0.6881], ["I", "4c", 0.1942, 0.1759, 0.6896]], "relaxed_in": "r²SCAN+U+rVV10 (U = 1 eV on V)", "starting_structure": "a calculated one from the Alexandria database"}, "values": {"filled_shells": {"Cs 5p": {"electrons_per_atom": 6.0, "centre_eV": -8.24, "lower_mark_eV": -8.3, "upper_mark_eV": -8.1}, "Ge 4s": {"electrons_per_atom": 1.9, "centre_eV": -6.49, "lower_mark_eV": -9.9, "upper_mark_eV": -0.3}, "Ge 4p": {"electrons_per_atom": 1.9, "centre_eV": null, "lower_mark_eV": null, "upper_mark_eV": -1.8}, "V 3d": {"electrons_per_atom": 3.6, "centre_eV": -2.05, "lower_mark_eV": -3.4, "upper_mark_eV": -0.7}, "I 5p": {"electrons_per_atom": 5.3, "centre_eV": -2.07, "lower_mark_eV": -3.7, "upper_mark_eV": -0.8}}, "shares_within_0.3_eV_of_the_valence_band_top_percent": {"I 5p": 72, "Ge 4s": 17, "V 3d": 9, "the rest": 2}, "shares_within_0.3_eV_of_the_conduction_band_bottom_percent": {"V 3d": 75, "I 5p": 20, "Ge 4s": 2, "Ge 4p": 1, "the rest": 1}, "shares_of_the_highest_filled_state_percent": {"I 5p": 70, "Ge 4s": 19, "V 3d": 9, "the rest": 1}, "shares_of_the_lowest_empty_state_percent": {"V 3d": 81, "I 5p": 16, "Ge 4p": 1, "the rest": 1}, "other_spins_edge_below_the_valence_band_top_eV": 0.23, "other_spins_edge_above_the_conduction_band_bottom_eV": 1.62, "top_and_bottom_have_opposite_spins": false}, "ground_state": {"method": "r²SCAN+U+rVV10", "program": "our DFT code", "energy_above_hull_meV_per_atom": 95, "magnetic_order": "ferromagnetic", "kind_of_order_is_decided_in_this_method": false}, "notes_on_the_results": {"notes": ["Part of Ge 4p lies far down, among the s bands, which pull its lower mark down to −11.9 eV, and can pull its centre too, which comes out at −4.02 eV, so neither is given as a value.", "The highest energy at which Cs 5p holds most of the states is −8.17 eV, and the next band begins 0.45 eV above that.", "The remaining notes are on the crystal's structure and ground state.", "The crystal's relaxation began in space group P312 with 9 atoms in the primitive cell, and didn't keep that symmetry.", "The magnetic order is undecided, since the lowest states are too close to rank with confidence.", "The electrons with a U may settle in several states, and this is the lowest that a search found in this cell."]}, "run_times": {"this_property": ["Our DFT code, r²SCAN+U+rVV10 single point with density of states (9 atoms, 100 k-points, 567-point k-mesh for the density of states, spin-polarised): 4.8 min on 16 vCPUs (Intel Xeon)."]}}